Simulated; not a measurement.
{"formula": "CsK(ClO4)2", "space_group": "R-3m", "property": "dielectric response", "method": {"name": "r²SCAN perturbation theory, at 0 K", "program": "dft", "known_error": "In our tests against measurements, in r²SCAN, electronic permittivities of main-group and closed-shell compounds were typically 4% too high (65 crystals)."}, "notes": ["The indices and the reflectance, at normal incidence, hold well below the gap and above the vibrations, and the polarisability is by Clausius and Mossotti's relation. A single permittivity is a mean over directions, and the single index and the reflectance follow from the mean electronic permittivity. The principal indices are listed lowest first, and the birefringence is their spread.", "Tensors have x along a and y in the plane of a and b, and a Born tensor is that of the atom at its site's listed position, with a row for each direction of the field. An element's sites are numbered in the structure's order.", "The listed frequencies are harmonic, at Γ and transverse, with each degenerate set given once. Stability away from Γ wasn't calculated.", "The remaining notes are on the crystal's structure and ground state.", "The gap in r²SCAN is typically 20 to 30% too narrow, by our tests."], "caution": "Some of these results are doubtful; see the notes after them.", "values": {"static_permittivity": null, "electronic_permittivity": 2.18, "ionic_permittivity": null, "refractive_index": 1.48, "principal_refractive_indices": [1.473, 1.479, 1.479], "birefringence": 0.006, "reflectance_below_the_gap": 0.037, "electronic_polarisability_Å3_per_formula_unit": 13.9, "static_permittivity_tensor": null, "electronic_permittivity_tensor": [[2.19, 0, 0], [0, 2.19, 0], [0, 0, 2.17]], "born_charges_e": [{"site": "Cs", "mean": 1.36, "tensor": [[1.32, 0, 0], [0, 1.32, 0], [0, 0, 1.42]]}, {"site": "K", "mean": 1.2, "tensor": [[1.29, 0, 0], [0, 1.29, 0], [0, 0, 1.02]]}, {"site": "Cl", "mean": 3.24, "tensor": [[3.28, 0, 0], [0, 3.28, 0], [0, 0, 3.16]]}, {"site": "O1", "mean": -1.08, "tensor": [[-0.72, 0, 0], [0, -0.72, 0], [0, 0, -1.78]]}, {"site": "O2", "mean": -1.15, "tensor": [[-1.53, 0.42, -0.3], [0.42, -1.04, 0.17], [-0.29, 0.17, -0.87]]}], "infrared_active_frequencies_cm-1": [32, 64, 67, 147, 161, 459, 616, 627, 945, 1093, 1122], "permittivity_that_each_adds": null, "other_optical_frequencies_cm-1": [80, 91, 92, 100, 120, 460, 618, 632, 945, 1107, 1142], "highest_polar_longitudinal_frequency_cm-1": 1178}, "structure": {"cell": {"a": 5.724, "c": 21.769}, "sites": [["Cs", "3a", 0, 0, 0], ["K", "3b", 0, 0, 0.5], ["Cl", "6c", 0, 0, 0.2342], ["O", "6c", 0, 0, 0.1678], ["O", "18h", 0.1377, 0.8623, 0.2569]], "relaxed_in": "r²SCAN", "starting_structure": "a calculated one from the Materials Project"}, "ground_state": {"method": "r²SCAN", "program": "dft", "energy_above_hull_meV_per_atom": 21, "magnetic_order": "none"}, "notes_on_the_results": {"notes": ["The static permittivity is too unsure to count as a result. It rests on a polar vibration so soft, at 32 cm⁻¹, that a small error in the forces would change it by more than a fifth. As calculated, the static permittivity would be 10.7 in the plane of a and b and 4.60 along c, with a mean of 8.67. The polar vibrations' mean frequency, weighted by what each adds and taken over inverse squares, is only roughly 37 cm⁻¹.", "The lowest optical vibration's kinetic energy is 68% O and 29% K, and the highest one's 55% O and 45% Cl.", "The structure's symmetry forbids piezoelectricity."]}, "run_times": {"this_property": ["r²SCAN DFPT Γ-point phonons, permittivity and Born charges with their ground state (12 atoms, 4×4×4 k-mesh, further k-points of its own for the field's response): 20 s on 16 vCPUs (AMD EPYC)."]}}